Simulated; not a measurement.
{"formula": "Mg2HgSe3", "space_group": "Cc", "property": "electric field gradients and quadrupole couplings", "method": {"name": "r²SCAN+rVV10", "program": "dft", "known_error": "These runs use's own PAW data, which differ from the ground state's."}, "notes": ["The gradients are for atoms at rest. Vzz is the tensor's principal value of largest size. A coupling is the size of eQVzz/h, for the isotope's tabulated quadrupole moment Q (Stone, IAEA, INDC(NDS)-0833, 2021). A site's number counts its element's sites in the structure's order.", "Spin–orbit coupling is left out, which can move the gradients at and beside Hg. In our tests it moved some heavy elements' by next to nothing, and Bi's in Bi₂Se₃ by over half.", "We haven't compared a gradient at Hg with measurement, so the known error doesn't cover it.", "The remaining notes are on the crystal's structure and ground state.", "The gap in r²SCAN+rVV10 is typically 20 to 30% too narrow, by our tests."], "caution": "Some of these results are doubtful; see the notes after them.", "values": {"sites": {"Mg1": {"Vzz_1e21_V_per_m2": -0.23, "asymmetry": 0.74, "isotope": "25Mg", "quadrupole_coupling_size_MHz": 1.1, "highest_NQR_line_MHz": 0.304}, "Mg2": {"Vzz_1e21_V_per_m2": -0.111, "asymmetry": 0.67, "isotope": "25Mg", "quadrupole_coupling_size_MHz": 0.536, "highest_NQR_line_MHz": 0.15}, "Hg": {"Vzz_1e21_V_per_m2": -0.88, "asymmetry": 0.99, "isotope": "201Hg", "quadrupole_coupling_size_MHz": 8.23, "highest_NQR_line_MHz": 4.74}, "Se1": {"Vzz_1e21_V_per_m2": -13.1, "asymmetry": 0.83}, "Se2": {"Vzz_1e21_V_per_m2": 12.6, "asymmetry": 0.04}, "Se3": {"Vzz_1e21_V_per_m2": 12.8, "asymmetry": 0.05}}}, "structure": {"cell": {"a": 7.338, "b": 12.708, "c": 7.362, "beta": 109.62}, "sites": [["Mg", "4a", 0, 0.0822, 0], ["Mg", "4a", 0.0043, 0.249, 0.5005], ["Hg", "4a", 0.0033, 0.4138, 0.0002], ["Se", "4a", 0.3706, 0.0878, 0.1162], ["Se", "4a", 0.3745, 0.257, 0.6311], ["Se", "4a", 0.3895, 0.4162, 0.1309]], "relaxed_in": "r²SCAN+rVV10", "starting_structure": "a calculated one from the Alexandria database"}, "ground_state": {"method": "r²SCAN+rVV10", "program": "dft", "energy_above_hull_meV_per_atom": 33, "magnetic_order": "none"}, "notes_on_the_results": {"notes": ["Where the asymmetry is near 1, Vzz's sign and axis say little."]}, "run_times": {"this_property": ["r²SCAN+rVV10 single point with electric field gradients (12 atoms, 5×5×5 k-mesh): 34 s on 4 vCPUs (Intel Xeon)."]}}